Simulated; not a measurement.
{"formula": "BiTaO4", "space_group": "Pnna", "property": "the band gap as a Kohn–Sham gap plus an explicit derivative discontinuity", "method": {"name": "the GLLB-SC potential, starting from the crystal as relaxed in r²SCAN", "program": "GPAW 26.7.0", "run_in": "GLLB-SC", "in_general": "Kuisma and colleagues' potential (2010) models exact exchange, and jumps when an electron is added. It runs self-consistently on the ground state's structure, in any antiferromagnetic order, without spin–orbit coupling. Against measured gaps (Tran and Blaha's list, 2017), at measured cells, ours err by 0.35 eV without bias for 29 common s–p semiconductors. They average 0.8 eV too high for 19 wide-gap insulators, and 0.9 too low for four copper(I) compounds. GPAW gives the levels and the discontinuity, and our own scripts find the band edges. Any check in JDFTx uses pseudopotentials from an atomic solver of our own, since it can't read GPAW's files."}, "values": {"band_gap_in_GLLB-SC_in_eV": 5.68, "excess_of_the_least_direct_gap_over_the_band_gap_in_GLLB-SC_in_eV": 0.08}, "structure": {"cell": {"a": 5.66, "b": 11.8, "c": 4.984}, "sites": [["Bi", "4c", 0.25, 0, 0.2209], ["Ta", "4d", 0.6363, 0.25, 0.25], ["O", "8e", 0.0848, 0.0977, 0.9123], ["O", "8e", 0.1435, 0.6959, 0.0059]], "relaxed_in": "r²SCAN", "starting_structure": "a measured one from the Crystallography Open Database"}, "notes_on_the_results": {"notes": ["Band gap in GLLB-SC, by GPAW, on the structure that r²SCAN gave: 5.68 eV, indirect, from a point near k = (0, 0, 0.24) to a point near k = (0.13, 0, 0). The least direct gap is 5.76 eV, at a point near k = (0.08, 0, 0.05). Here k is in the reciprocal axes of the conventional cell.", "The Kohn–Sham levels lie 4.22 eV apart, and the derivative discontinuity raises the empty ones by 1.47 eV.", "Band gap in r²SCAN itself, by our DFT code in the ground state: 3.54 eV, indirect, from Γ to a point near k = (0.19, 0, 0)."]}, "run_times": {"this_calculation": ["GPAW, GLLB-SC ground state and band-edge search (24 atoms, 24 k-points): 14 min on 16 vCPUs (AMD EPYC)."]}}